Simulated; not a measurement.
{"formula": "Zr3CuO", "space_group": "Cmcm", "property": "dilute substitutional solute", "of": {"solute": "Sb"}, "method": {"name": "r²SCAN supercell, relaxed in a fixed cell and corrected for its strain", "program": "our DFT code", "known_error": "In pure non-magnetic metals, plain r²SCAN missed 22 measured heats of solution by 0.13 eV on average and up to 0.5, 32 changes of volume by 0.6 Å³ and up to 3.8, with transition metals' the worst, and 18 bindings with a vacancy by 0.07 eV and up to 0.2, and all three heats at saturation were 0.3 to 0.7 eV too high; no compound was checked."}, "notes": ["One atom of Sb took the place of one of Cu or Zr or O in a supercell of 60 atoms that repeats every 10.1 Å, and the atoms were relaxed in the fixed cell. Each of four unlike sites was calculated.", "An element's sites are numbered in the order in which the structure lists them.", "The remaining notes are on the crystal's structure and ground state.", "r²SCAN binds monovalent Cu in oxides too weakly against divalent Cu and the metal, by about 0.1 eV for each Cu atom in our test against measurement. So it makes Cu₂O unstable against CuO and Cu, though the real one is stable."], "structure": {"cell": {"a": 3.366, "b": 11.081, "c": 8.811}, "sites": [["Zr", "4c", 0, 0.059, 0.25], ["Zr", "8f", 0, 0.3686, 0.054], ["Cu", "4c", 0, 0.751, 0.25], ["O", "4a", 0, 0, 0]], "relaxed_in": "r²SCAN", "starting_structure": "a calculated one from the Alexandria database"}, "values": {"replaces": "Cu", "heat_of_solution_from_its_element_eV": -1.36, "chemical_potential_of_the_replaced_atom_for_that_heat_from_its_element_eV": -0.34, "heat_of_solution_at_saturation_eV": 0.68, "change_of_volume_Å3_per_solute_atom": 9.9}, "ground_state": {"method": "r²SCAN", "program": "our DFT code", "energy_above_hull_meV_per_atom": 8, "magnetic_order": "none"}, "repeats": [{"of": "a solute", "report": ["Sb as a solute, by VASP in r²SCAN, with the atoms where our DFT code left them, and our DFT code's values in brackets: its heat of solution is −1.35 eV (−1.36), its heat at saturation is 0.68 eV (0.68) and it changes the volume by 9.8 Å³ (9.9).", "Only the sites that gave those values were repeated. The repeat keeps the first calculation's atoms and supercell, so it doesn't show whether a lower form was missed, or test the supercell's size. It takes the first calculation's corrections for finer k-points and for the cell's swelling, its bulk modulus, and its chemical potentials as counted from the elements."], "run_times": {"this_calculation": ["Our DFT code, r²SCAN single point (10 atoms, 96 k-points): 7 s on 4 vCPUs (Intel Xeon 6975P-C)."]}}], "notes_on_the_results": {"notes": ["Its heat of solution on Cu is −1.36 eV, counted from rhombohedral Sb (space group R-3m), so dissolving it gives off heat. That is for the growth of the host that favours the solute most, with a chemical potential, counted from the element at 0 K, of −0.34 eV for Cu, in equilibrium with solid Zr₂O from OQMD, solid Zr₄Cu₂O (structure by analogy) and solid Zr₃O from the Materials Project. The heat would be 0.28 eV on Zr2, 0.88 eV on Zr1 and 1.89 eV on O, in the growth that favours each. So those differences needn't be site preferences. The Sb prefers the site of Cu to that of Zr2 by 1.65 eV where the host is grown poorest in Cu or O, and the site of Cu to that of Zr2 by 1.62 eV where it is poorest in Zr. At saturation the heat on Cu is 0.68 eV, with chemical potentials, counted from the elements at 0 K, of −2.02 eV for Sb and −0.32 eV for Cu, in equilibrium with solid Zr₂O from OQMD, solid Zr₄Cu₂O (structure by analogy), solid ZrO (structure by analogy) and solid Zr₆CuSb₂ (structure by analogy). That heat depends on how stable solid Zr₂O, solid Zr₄Cu₂O, solid ZrO and solid Zr₆CuSb₂ really are, for which only a predicted structure was used. The higher the heat at saturation, the less dissolves.", "With the Sb on Cu, relaxing moves the nearest atoms: 8 Zr by between 0.02 Å inwards and 0.13 Å outwards. The Sb stays on the site, and as nearest neighbours has 8 Zr at 2.83 to 2.97 Å. By the cell's stress and the host's bulk modulus, each atom of Sb would swell the crystal by 9.9 Å³, or 61% of a mean atom's volume. For the fixed cell's strain, 0.03 eV has been taken off its energy there. For a large misfit, larger cells changed the heats by up to 0.2 eV in our three tests, and may change them by more. This state has no moments, and no run started with one on the solute.", "On Zr2 the Sb would change the volume by +3.4 Å³, and has 3 Cu at 2.62 to 2.90 Å, 2 O at 2.88 Å and 2 Zr at 2.95 Å. On Zr1 it would change the volume by +4.0 Å³, ends 0.56 Å off the site, and has 2 Cu at 2.54 Å and 2 O at 2.84 Å. On O it would change the volume by +29.6 Å³, and has 6 Zr at 2.65 to 2.68 Å.", "No site between the atoms was calculated. Each cell was relaxed again after the Sb had been pushed 0.3 Å off its place, so that no symmetry could hold it. That gained no more than 0.02 eV. A lower form may still have been missed. Zero-point motion and the entropy of vibrations are left out."]}, "run_times": {"this_property": ["Our DFT code, r²SCAN single point (10 atoms, 864 k-points): 52 s on 4 vCPUs (Intel Xeon Platinum 8259CL).", "Our DFT code, r²SCAN single point, 10 runs: from 13 s (10 atoms, 864 k-points) to 4.1 min (60 atoms, 144 k-points) on 16 vCPUs, summing to 18 min.", "Our DFT code, r²SCAN relaxation in a fixed cell, 12 runs (60 atoms, 16 k-points): from 32 s (5 steps) to 2.1 min (6 steps) on 16 vCPUs (Intel Xeon), summing to 15 min.", "Its runs, timed or not, include those on the perfect crystal, but not any shared ones behind its elements' energies and its competing phases."]}}